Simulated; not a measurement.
{"formula": "Ca5In2", "space_group": "Ibam", "property": "electric field gradients and quadrupole couplings", "method": {"name": "r²SCAN", "program": "dft", "known_error": "In our tests on 74 crystals, 83 quadrupole couplings of various elements lay typically 10% from the measured ones, and within 25% four times in five, though small ones can be far off."}, "notes": ["The gradients are for atoms at rest. Vzz is the tensor's principal value of largest size. A coupling is the size of eQVzz/h, for the isotope's tabulated quadrupole moment Q (Stone, IAEA, INDC(NDS)-0833, 2021). A site's number counts its element's sites in the structure's order.", "Spin–orbit coupling is left out, which can move the gradients at and beside In. In our tests it moved some heavy elements' by next to nothing, and Bi's in Bi₂Se₃ by over half."], "caution": "Some of these results are doubtful; see the notes after them.", "structure": {"cell": {"a": 7.971, "b": 16.1, "c": 7.245}, "sites": [["Ca", "4a", 0, 0, 0.25], ["Ca", "8g", 0, 0.2336, 0.25], ["Ca", "8j", 0.1504, 0.4172, 0], ["In", "8j", 0.2461, 0.6232, 0]], "relaxed_in": "r²SCAN", "starting_structure": "a calculated one from the Alexandria database"}, "values": {"sites": {"Ca1": {"Vzz_1e21_V_per_m2": 0.46, "asymmetry": 0.99, "isotope": "43Ca", "quadrupole_coupling_size_MHz": 0.458, "highest_NQR_line_MHz": 0.088}, "Ca2": {"Vzz_1e21_V_per_m2": -0.88, "asymmetry": 0.98, "isotope": "43Ca", "quadrupole_coupling_size_MHz": 0.867, "highest_NQR_line_MHz": 0.167}, "Ca3": {"Vzz_1e21_V_per_m2": 1.51, "asymmetry": 0.28, "isotope": "43Ca", "quadrupole_coupling_size_MHz": 1.49, "highest_NQR_line_MHz": 0.316}, "In": {"Vzz_1e21_V_per_m2": -0.7, "asymmetry": 0.91, "Vzz_axis": "at 85° to its shortest bond (to Ca)", "isotope": "115In", "quadrupole_coupling_size_MHz": 13.0, "highest_NQR_line_MHz": 2.01}}}, "ground_state": {"method": "r²SCAN", "program": "dft", "energy_above_hull_meV_per_atom": 12, "magnetic_order": "none"}, "notes_on_the_results": {"notes": ["At In, a coarser mesh of k-points changes the gradient by 12%.", "By Löwdin's projections, In's p orbital along the axis of Vzz holds 1.08 electrons, and the two across it 1.06 each on average. These counts move charge from anions to cations, so they compare only between sites with like neighbours, and to about 0.03 electron. In our tests an imbalance of under 0.2 electron followed the gradient poorly.", "At Ca1, Ca2 and Ca3, a coarser mesh of k-points may change the gradient by up to a quarter, or by 0.04 × 10²¹ V/m² where it is small.", "Where the asymmetry is near 1, Vzz's sign and axis say little."]}, "run_times": {"this_property": ["r²SCAN single point with electric field gradients, 2 runs (14 atoms): 8 s (200 k-points) and 19 s (384 k-points) on 16 vCPUs (AMD EPYC).", "r²SCAN single point (14 atoms, 200 k-points): 15 s on 16 vCPUs (AMD EPYC).", "Together these used 11 vCPU-minutes."]}}